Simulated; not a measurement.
{"formula": "RaV2O5", "space_group": "Pmmn", "property": "relaxed structure and formation energy", "method": {"name": "r²SCAN+U (U = 1 eV on V)", "program": "dft", "known_error": "On oxides and halides with a U in our tests, it missed measured formation enthalpies by 0.03 eV per atom and volumes by 1% on average."}, "notes": ["DFT took every step of the relaxation. No distortion of lower symmetry was looked for, except any that an order of spins or orbitals brings, so the crystal may be unstable against one.", "The values with spin–orbit coupling rest on a further run, with no atom moved and the spins started along c. All the others leave it out.", "The hull is built from a list of measured and predicted phases of these elements, in the same method. Most of those were relaxed by a learned potential and then loosely by DFT, which in a few left the potential's cell as it was.", "The energies of the metals with a U, and of O₂, F₂ and Cl₂, each have a shift that is fitted to measured formation enthalpies.", "A label such as O1 counts that element's sites, in the structure's order.", "The formation energy is relative to bcc Ra, V's fitted energy and O₂'s fitted energy.", "Our list of phases has no other structure of this formula, so none was compared.", "Nearly all the compounds of Ra from which the hull is built are copies of like elements' compounds, so a missing competing phase is likelier than usual.", "Radium has no stable isotope, so this crystal is radioactive.", "In our tests on six oxides and oxyhalides of Ti or V with one d electron, the gap in r²SCAN with a U was 0.1 to 0.7 eV too narrow in three, but about 0.8 too wide in the three whose measured gaps are only 0.1 to 0.2 eV.", "r²SCAN+U can choose the wrong magnetic order, or give one to a crystal that really has none.", "A U can give moments to a compound with one d electron that really has none, as it does the metal SrVO₃, and VO₂, whose ions really pair."], "caution": "Some of these results are doubtful; see the notes after them.", "values": {"formation_energy_eV_per_atom": -2.737, "energy_above_hull_meV_per_atom": 48, "band_gap_eV": 1.77, "gap_is_direct": false, "least_direct_gap_eV": 1.91, "density_g_per_cm3": 5.61, "volume_Å3_per_atom": 15.09, "magnetic_order": "antiferromagnetic", "kind_of_order_is_decided_in_this_method": true, "net_moment_μB_per_formula_unit": 0.0, "formation_energy_with_spin_orbit_eV_per_atom": -2.736, "band_gap_with_spin_orbit_eV": 1.77, "dimensions_of_bonding": 3, "is_polar": false, "nearest_neighbours_Å": {"V–O": 1.65, "Ra–O": 2.75}, "neighbours": {"Ra": "8 O (2 at 2.75, 4 at 2.82 and 2 at 3.04 Å) [2 more O at 3.75 Å]", "V": "5 O (1 at 1.65 and 4 at 1.89 to 2.02 Å)", "O1": "2 V at 1.89 Å (122° apart) and 2 Ra at 2.75 Å", "O2": "3 V (1 at 1.90 and 2 at 2.02 Å) and 1 Ra at 3.04 Å", "O3": "1 V at 1.65 Å and 2 Ra at 2.82 Å"}, "shortest_distances_of_other_pairs_Å": {"V–V": 3.0, "Ra–V": 3.83, "Ra–Ra": 3.92}, "lowest_mixture_of_other_formulas": [{"formula": "V3O5", "space_group": "P-1", "share_of_atoms": 0.4, "formation_energy_eV_per_atom": -2.519, "structure_is_from": "the Materials Project"}, {"formula": "Ra3V2O8", "space_group": "R-3m", "share_of_atoms": 0.325, "formation_energy_eV_per_atom": -3.009, "structure_is_by_analogy": true}, {"formula": "Ra2V2O7", "space_group": "P-1", "share_of_atoms": 0.275, "formation_energy_eV_per_atom": -2.905, "structure_is_by_analogy": true}], "energy_above_that_mixture_meV_per_atom": 48}, "structure": {"origin_choice": 2, "cell": {"a": 3.918, "b": 10.609, "c": 5.807}, "sites": [["Ra", "2a", 0.25, 0.25, 0.1034], ["V", "4e", 0.25, 0.5942, 0.406], ["O", "2b", 0.25, 0.75, 0.5647], ["O", "4e", 0.25, 0.0742, 0.5177], ["O", "4e", 0.25, 0.6032, 0.122]], "relaxed_in": "r²SCAN+U (U = 1 eV on V)", "before_relaxation": {"source": "a guess, made by putting other elements into another crystal's structure, with its cell estimated from like compounds, by learned potentials and a fit to DFT's volumes", "space_group": "Pmmn", "origin_choice": 2, "cell": {"a": 4.127, "b": 10.148, "c": 5.449}, "sites": [["Ra", "2a", 0.25, 0.25, 0.1117], ["V", "4e", 0.25, 0.5946, 0.4021], ["O", "2b", 0.25, 0.75, 0.5594], ["O", "4e", 0.25, 0.0736, 0.5062], ["O", "4e", 0.25, 0.6095, 0.103]]}}, "notes_on_the_results": {"notes": ["Through its 8 O, Ra shares faces with 2 Ra, edges with 4 V, and corners with 6 V. Through its 5 O, V shares edges with 2 Ra and 2 V, and corners with 3 Ra and 3 V (V–O–V 122 to 152°).", "The relaxed crystal is itself among the listed phases, one built by analogy with a form of CaV₂O₅.", "Occupations of the d shells' natural orbitals, out of 1 for each spin, with U = 1 eV on V: V, majority 0.98, 0.35, 0.31, 0.26 × 2 and minority 0.30, 0.26, 0.25, 0.21, 0.10.", "The electrons with a U may settle in several states, and this is the lowest that a search found in this cell.", "The band gap is indirect, from the zone-boundary point k = (0.5, 0, 0) to a point near k = (0.23, 0.39, 0.17). The least direct gap lies at a point near k = (0.25, 0.33, 0.07). Here k is in the reciprocal axes of the conventional cell."]}, "run_times": {"relaxation_and_ground_state": ["r²SCAN+U single point, 21 runs: from 23 s (16 atoms, 30 k-points, light settings) to 1.8 min (32 atoms, 12 k-points, spin-polarised, light settings) on 4 vCPUs (Intel Xeon), summing to 19 min.", "r²SCAN+U single point, 6 runs (spin-polarised): from 19 s (32 atoms, 16 k-points, light settings) to 54 s (16 atoms, 168 k-points) on 16 vCPUs (Intel Xeon), summing to 2.7 min.", "r²SCAN+U search for the lowest filling of the orbitals, 2 runs (16 atoms, 18 k-points, spin-polarised, light settings): 21 to 86 s each on 4 vCPUs (Intel Xeon).", "r²SCAN+U relaxation, 3 runs (16 atoms, spin-polarised): from 31 s (80 k-points, 2 steps) to 7.0 min (168 k-points, 7 steps) on 16 vCPUs (Intel Xeon), summing to 11 min.", "r²SCAN+U single point with band energies, 3 runs (16 atoms, spin-polarised): from 10 s (30 k-points, bands at 19 k-points) to 68 s (168 k-points, bands at 50 k-points) on 16 vCPUs, summing to 2.3 min.", "r²SCAN+U+SOC single point with band energies (16 atoms, 30 k-points, bands at 19 k-points): 2.3 min on 16 vCPUs (Intel Xeon).", "Together these used 6.2 vCPU-hours."]}}